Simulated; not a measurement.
{"formula": "Cs2Rb2HgSb2", "space_group": "R-3m", "property": "refractive index and optical absorption", "method": {"name": "r²SCAN+rVV10 by independent particles, moved to HSE06's gap, without excitons, local fields, phonons or spin–orbit coupling", "program": "dft", "known_error": "In our tests on 54 crystals with direct gaps over 1.2 eV, it missed the refractive index measured below the gap by 3% on average, while Abbe numbers were about a quarter too high, and absorption near the edge was often only half the measured."}, "notes": ["If p, d or f levels of Hg and Sb form a band edge, spin–orbit coupling mixes them, which can brighten a weak or forbidden transition, though not one that parity forbids, and can shrink the spread between polarisations.", "The onsets share the error of HSE06's gap. In our tests on 150 semiconductors to which it gave 1 to 4 eV, HSE06 missed the measured gap by 0.3 eV on average, and was up to about 1 eV too narrow in ionic ones.", "The remaining notes are on the crystal's structure and ground state.", "Without spin–orbit coupling, a narrow gap in r²SCAN+rVV10 of a compound of Sb, Te, Hg or Tl can be too wide as well as too narrow."], "caution": "Some of these results are doubtful; see the notes after them.", "values": {"refractive_index_at_long_wavelengths": 2.4, "electronic_permittivity": 5.78, "refractive_index_at_589_nm": 3.27, "refractive_index_at_589_nm_by_polarisation": {"across c": 2.56, "along c": 4.36}, "birefringence_at_long_wavelengths": 0.708, "birefringence_at_589_nm": 1.796, "abbe_number": null, "onset_of_direct_absorption_at_1_per_μm_eV": 1.94, "onset_above_band_gap_eV": 0.58, "onset_of_direct_absorption_at_10_per_μm_eV": 2.21, "direct_absorption_at_589_nm_per_μm": 2.1, "efficiency_of_an_ideal_solar_cell_0.5_μm_thick_by_direct_absorption_percent": 17.2}, "structure": {"cell": {"a": 6.261, "c": 31.573}, "sites": [["Cs", "6c", 0, 0, 0.205], ["Rb", "6c", 0, 0, 0.3782], ["Hg", "3a", 0, 0, 0], ["Sb", "6c", 0, 0, 0.0841]], "relaxed_in": "r²SCAN+rVV10", "starting_structure": "a calculated one from the Open Quantum Materials Database"}, "ground_state": {"method": "r²SCAN+rVV10", "program": "dft", "energy_above_hull_meV_per_atom": 5, "magnetic_order": "none"}, "notes_on_the_results": {"notes": ["Every transition is moved up by 0.34 eV, which makes the least direct gap 1.52 eV, as in HSE06. The band gap in HSE06 is 1.35 eV, and without phonons nothing is absorbed between the two.", "The transition across r²SCAN+rVV10's least direct gap, at Γ, is forbidden or nearly so: its Kane energy 2|p|²/m is under 0.01 eV. The first transition at that point whose mean Kane energy is 1 eV or more lies 0.67 eV higher.", "Direct absorption that is under 1 per μm, but can still matter in a thick piece, begins at the least direct gap of 1.52 eV.", "Some polarisation reaches 1 per μm at 1.83 eV, and at 1.98 eV all of them do, a spread of 0.15 eV. By axis, it is first reached at 1.83 eV across c and 1.98 eV along c.", "Up to 9 eV, the mean ε₂, smoothed by 0.1 eV, has peaks of 7.8 at 2.5 eV, 12 at 3.8 eV, 3.0 at 5.8 eV and 3.1 at 6.6 eV.", "Light of 589 nm lies above the direct gap, so the index there is the real part of a complex one, which we haven't tested and which can change fast with the wavelength. The mean index rises by 0.2020 from 656 to 486 nm, for an Abbe number of 11.3, which doesn't count, since the crystal absorbs at or near those wavelengths.", "Sunlight (AM1.5G) offers 34.5 mA/cm² above the band gap of 1.35 eV, of which a film 500 nm thick on a mirror, with no reflection at its front, absorbs 17.9 by direct transitions. With only the radiative loss of a perfect absorber with that gap, a film's efficiency would be 17.2%.", "Spin–orbit coupling, which is left out, narrows the least direct gap by 0.19 eV, and may move the onsets by as much. The absorption at 589 nm could then be much stronger."]}, "run_times": {"this_property": ["HSE06 single point with band energies (7 atoms, 49 k-points, bands at 5 k-points): 21 s on 16 vCPUs (AMD EPYC).", "r²SCAN+rVV10 single point with independent-particle optics (7 atoms, 49 k-points, 101 bands, k·p interpolation between the k-points): 38 s on 4 vCPUs (AMD EPYC).", "r²SCAN+rVV10 single point with independent-particle optics (7 atoms, 49 k-points, 1 k-point for the optics, 15 empty bands): 25 s on 4 vCPUs (AMD EPYC).", "Together these used 9.8 vCPU-minutes."]}}